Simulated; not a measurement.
{"formula": "Pd2ZrSn", "space_group": "P6_3/mmc", "property": "optical response and colour of a metal", "method": {"name": "r²SCAN", "program": "dft", "known_error": "In our tests on 21 metals, its reflectance near 633 nm missed the measured one by 4 percentage points in the median, but by 19 to 28 in copper, TiN and AuAl₂, and in an earlier test by 38 in VN."}, "notes": ["The spectrum is that of independent particles, without local fields or spin–orbit coupling. The free electrons' damping isn't calculated, but taken as 0.1 eV. The transitions between bands are smeared by 0.1 eV, and their lifetimes, which would smooth peaks and dips, are left out.", "A reflectance is a flat surface's at normal incidence, and the colour is that of its mirror reflection in daylight. They and ε are means over polarisations. The film is free-standing and has that mean ε, and the sunlight is AM1.5G. The sphere is far smaller than the wavelength, and a value for a range is a mean over photon energy.", "The lowest plasmon is taken as the first energy at which ε₁ rises through zero with an ε₂ under 2, or under 5 if that zero is sharp. The strongest peak of energy loss can lie far higher. Over 8 eV ε₁ often grazes zero, so the plasmon can be many eV wide, and another zero could have counted. Its energy hasn't been tested against measurement."], "caution": "The crystal's structure or ground state is in some doubt; see the notes after the results.", "structure": {"cell": {"a": 4.48, "c": 8.543}, "sites": [["Pd", "4f", "1/3", "2/3", 0.589], ["Zr", "2c", "1/3", "2/3", 0.25], ["Sn", "2a", 0, 0, 0]], "relaxed_in": "r²SCAN", "starting_structure": "a calculated one from the Alexandria database"}, "values": {"unscreened_plasma_energy_of_free_electrons_eV": 3.8, "least_unscreened_plasma_energy_over_polarisations_eV": 2.54, "polarisation_of_plasmon_and_onset": "across c", "lowest_plasmon_eV": 13.24, "interband_onset_eV": null, "reflectance_percent": {"450 nm": 52, "550 nm": 47, "633 nm": 42, "650 nm": 41}, "permittivity_at_633_nm": {"ε1": 12, "ε2": 13}, "interband_ε2": {"0.5 eV": 19, "0.75 eV": 25, "1 eV": 32, "1.25 eV": 18, "1.5 eV": 9.9, "2 eV": 13, "3 eV": 18, "5 eV": 8.0}, "colour_CIELAB": {"L*": 74, "a*": -3, "b*": -6, "C*": 6}, "sunlight_absorbed_by_an_opaque_piece_percent": 50, "daylight_through_a_10_nm_film_percent": 24, "width_of_hyperbolic_range_eV": 0.0, "absorption_of_a_small_sphere_in_water_um2_per_um3": {"400 to 700 nm": 10, "700 to 1350 nm": 7.4}, "mean_interband_ε2_from_800_to_2500_nm": 22}, "ground_state": {"method": "r²SCAN", "program": "dft", "energy_above_hull_meV_per_atom": 73, "magnetic_order": "none"}, "notes_on_the_results": {"notes": ["The free electrons' plasma energy is 3.80 eV (4.3 across c and 2.5 along c). The plasmon is given for light polarised across c, where the crystal conducts best. That polarisation's ε₁ first rises through zero at 0.73 eV, but with an ε₂ of 28 that is too damped to count as a plasmon. The lowest zero that is sharp, or has little loss, is the plasmon at 13.24 eV.", "Up to 8 eV, the mean ε₂ of the transitions between bands has local peaks of 35 at 0.9 eV and 22 at 2.7 eV. For light polarised across c, the ε₂ of the transitions between bands is already over 1 at 0.3 eV, the lowest energy that is looked at, so no onset is given. A clear window, in which it stays under 1 just above the plasmon, is looked for only where the plasmon lies under 5 eV.", "Between 0.5 and 5 eV, a small sphere of it in water absorbs with its most prominent peak at 1.47 eV, where its cross-section for each volume is 13 μm² per μm³ and ε is −0.46 + 9.3i for the polarisation that absorbs most. By 5 eV that cross-section has risen further, to 65. The sphere's plasmon needs ε₁ near −3.5 and a small ε₂.", "From 6.25 eV to 6.92 eV, ε₁ is negative for one polarisation and positive for another, and that is the widest of several such stretches. But to count as hyperbolic it has to be larger in size than ε₂ in both, and no such range is 0.05 eV wide. Within that stretch it comes nearest at 6.68 eV, where ε is −2.3 + 6.0i across c and 1.3 + 6.6i along c.", "The remaining notes are on the crystal's structure and ground state.", "Another structure of this formula, one from the Materials Project in space group Fm-3m, lies 25 meV per atom below the crystal."]}, "run_times": {"this_property": ["r²SCAN single point with independent-particle optics (8 atoms, 500 k-points, 138 bands, k·p interpolation between the k-points): 1.9 min on 4 vCPUs (Intel Xeon)."]}}